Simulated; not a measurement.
{"property": "capture of carriers at a defect's level", "host": "monoclinic HfO₂", "formula": "HfO2", "space_group": "P2_1/c", "defect": "Sn on a site of Hf next to an interstitial H", "symbol": "Sn_Hf–H_i", "level": "(-1/-2)", "method": "Every value is calculated by DFT, and not measured, in our plane-wave PAW DFT code. Each is under its method's name: the screened hybrid HSE06; DD-r²SCAN, which is r²SCAN with a share of 1/ε∞ = 0.22 of unscreened exact exchange; the middle-range hybrid HISS; or plain r²SCAN, whose gap is too narrow. The cell has 144 sites, on r²SCAN's lattice, with one mean-value k-point and smooth cutoffs centred on 510 eV (HSE06 and HISS) and 540 eV (DD-r²SCAN and r²SCAN). Each charge's start came from a search of many sites, shapes and spins in r²SCAN and HSE06, on an earlier build. HSE06 relaxed those starts. To find two states that a downhill path joins, one charge's structure is then given the other charge and relaxed. Each method relaxed both states at those spins, and followed each along the line through the minima, with closed shells kept unpolarised. Lower electronic states were searched for at both minima's structures, and not at the other points. The points take a looser SCF tolerance than the default, which moved a test's energy by under 0.2 meV. Where the carrier leaves its orbital on the defect, the difference of the two curves is extended as a straight line. Levels have Kumagai and Oba's correction (Phys. Rev. B 89, 195205), and count from that method's own band edges. The ions beyond the cell are added, as a second vibration that a point charge displaces, to the relaxation energies, Huang–Rhys factors, light, barriers and cross-sections. Cross-sections follow Alkauskas, Yan and Van de Walle (Phys. Rev. B 90, 075202), on each method's anharmonic curves. All take HSE06's electron–phonon coupling with the bands within 26 meV of the edge, uncorrected for the cell's charge, and a point charge's Sommerfeld factor at HSE06's harmonic mean mass. That analysis is by our own code. There is no spin–orbit coupling, dispersion term, vibrational entropy or narrowing of the gap by vibrations.", "lab_check": {"result": "This kind missed most of the marks that were set before it was compared with measurements. Only its levels passed. The figures are HSE06's, mostly for Si, Ge and GaN, and no gate oxide or silicon nitride was checked.", "levels": "Passed in HSE06 and DD-r²SCAN, and missed in the other two. 55 of 57 were found, and missed by 0.13 eV on average (10% of the gap), and by up to 0.67. DD-r²SCAN's missed by 0.13, HISS's by 0.18 and r²SCAN's by 0.28. Differences within a host missed by 0.14 eV, which is 90% of their mean size, though those over 0.2 eV had the right sign in 93% of pairs. The only three in oxides (Ga₂O₃ and ZnO) were all about 0.4 eV too shallow (34 to 71% of their depth). HSE06's gaps of GaN and AlN are 8% too narrow, and the other hybrids' 5 to 16% too wide. Oxides' gaps may be further off.", "relaxation_energies": "Missed. 20 were too large by 0.17 eV on average (53% of the measured mean), as an offset and not a factor, and the other hybrids' were larger still. In GaN about 0.07 eV of that comes from how the measured ones are defined. Changes within a host were good to 28%, and those over 0.1 eV had the right sign in 96% of pairs. Ten phonon energies were 37% too low, largely as they leave out the ions beyond the cell.", "light": "Missed. All 16 energies were too low, by 0.45 eV on average (17%; DD-r²SCAN's missed by 12% and HISS's by 11%) and by up to 1.3 in ZnO, though changes over 0.2 eV within a host all had the right sign. Ten widths in GaN were within 11% on average, but their order was unreliable.", "cross_sections": "Missed badly. 30 of 44 got a value. The 16 that release under three times their relaxation energy were off by a median factor of 10, and by up to 10⁵. The other 14 were off by a median factor of about 6,000, and by up to 10¹⁰ or more, nearly all too low, as were all 7 at attractive centres.", "barriers": "Missed. The cross-sections' own had a value for only 11, which missed by 0.02 eV on average, or as much as their size. Of the 16 classical barriers on the curves, 8 were under 0.1 eV, and the rest were 0.12 to 2.3 eV. So a high barrier or a small cross-section here doesn't show that the real capture is slow."}, "known_error": "A random sample, of 69 levels of 25 defects, was repeated in HSE06 in a cell about twice as large, at one k-point. In gaps over 2 eV the levels moved by 0.3% of the gap on average, the relaxation energies by 1.5% of their mean and the barriers by 5% of theirs. In narrower gaps those were 1.3%, 7% and 27%, the last mostly in a few cases. Cross-sections typically moved under twofold, but at worst by over 10⁵ (in Ge). By the later, fuller set of those repeats, about one in nine distances between the minima, and one in seven Huang–Rhys factors, moved by 10% or more. Searching 26 crossings in all coordinates changed their barriers by about 20% of their mean, and lowered 5 by over 0.1 eV. In a small cell, VASP's HSE06 repeated 172 sums of the two relaxation energies to 0.3% of their mean in the wider gaps, and to 0.5% in the narrower. In one more it ended in another electronic state, and was 55% higher. A barrier that rests on an extended curve is rough. Searching 61 defects again, with three times the random moves, found a lower state at 7 of their 183 stable charges (4%).", "definitions": "Q is the mass-weighted distance along the straight line from the higher charge's minimum (x = 0) to the lower's (x = 1). A charge's relaxation energy is its energy at the other's structure above its own minimum. Its phonon energy is from the cell's curvature along Q about that minimum, and its Huang–Rhys factor counts the phonons in its relaxation. A barrier on the curves is the least classical energy at which the two states meet, with the carrier at its band's edge. Tunnelling or a crossing off the line can make a real activation energy far lower, and a repulsive centre's field adds to it. Marcus's is (released − λ)²/4λ, for the mean relaxation energy λ, where the two are within twofold. A capture is inverted if it releases more than the final charge's relaxation energy. Light's energies are vertical ones, between the level and that band's edge. They're given where they lie in the gap and both charges keep the carrier on the defect, and don't show that it glows. A width is at half height, for a Gaussian. It takes one vibration along the line for all those in the cell, and so is narrower than they would give wherever soft and stiff ones both take part. A cross-section is for direct capture by many phonons alone, into one final structure, and is the coefficient over √(3kT/m), with the density-of-states mass. It leaves out capture through excited or hydrogen-like states, other vibrations, Auger capture and light, so a real one can be far larger. The carrier is taken to be in its band, though many oxides trap holes by themselves. A host's atom between the sites, with an empty site beside it, has sometimes just swung aside by about 1 Å, with its bonds whole. A small v is a vacancy.", "notes_with_values_in_HSE06_unless_they_name_another_method": ["In this host HSE06 traps a hole with no defect, about 0.11 eV from its band's edge. So a defect binds one only by as much as its level is deeper than that.", "Some of these results are doubtful; see the notes after them."], "band_gap_eV": {"HSE06": 5.72, "DD-r²SCAN": 6.58, "HISS": 6.58, "r²SCAN": 4.59}, "level_above_valence_band_eV": {"HSE06": 4.91, "DD-r²SCAN": 5.48, "HISS": 5.69, "r²SCAN": 4.15}, "distance_between_the_minima_u½Å": {"HSE06": 2.44, "DD-r²SCAN": 2.6, "HISS": 2.75, "r²SCAN": 2.2}, "longest_move_of_an_atom_Å": {"HSE06": 0.21, "DD-r²SCAN": 0.22, "HISS": 0.24, "r²SCAN": 0.19}, "part_of_each_relaxation_energy_from_ions_beyond_the_cell_eV": 0.28, "states": [{"charge": -1, "net_spin_μB": 0, "structure_in_HSE06": "One H lies between the sites, with 2 Hf at 1.99 to 2.00 Å and 4 O at 2.15 to 2.26 Å. One Sn lies on a 7-fold site of Hf, with 7 O at 2.02 to 2.39 Å. Those two atoms are 3.16 Å apart.", "relaxation_energy_eV": {"HSE06": 1.4, "DD-r²SCAN": 1.51, "HISS": 1.61, "r²SCAN": 1.25}, "phonon_energy_meV": {"HSE06": 44, "DD-r²SCAN": 44, "HISS": 44, "r²SCAN": 45}, "Huang_Rhys_factor": {"HSE06": 29.0, "DD-r²SCAN": 31.0, "HISS": 34.0, "r²SCAN": 25.0}}, {"charge": -2, "net_spin_μB": 1, "structure_in_HSE06": "One H lies between the sites, with 3 Hf at 1.98 to 2.26 Å and 4 O at 2.12 to 2.33 Å. One Sn lies on a 7-fold site of Hf, with 7 O at 2.06 to 2.50 Å. Those two atoms are 3.06 Å apart.", "relaxation_is_a_rough_one_from_an_extended_curve_in": "HSE06, DD-r²SCAN, HISS and r²SCAN", "relaxation_energy_eV": {"HSE06": 1.16, "DD-r²SCAN": 1.23, "HISS": 1.33, "r²SCAN": 0.95}, "phonon_energy_meV": {"HSE06": 35, "DD-r²SCAN": 34, "HISS": 34, "r²SCAN": 35}, "Huang_Rhys_factor": {"HSE06": 28.0, "DD-r²SCAN": 31.0, "HISS": 34.0, "r²SCAN": 22.0}}], "electron_capture": {"reaction": "Sn_Hf–H_i(-1) + e⁻ → Sn_Hf–H_i(-2)", "centre": "repulsive", "energy_released_eV": {"HSE06": 0.81, "DD-r²SCAN": 1.1, "HISS": 0.89, "r²SCAN": 0.44}, "barrier_rests_on_an_extended_curve_in": "HSE06, DD-r²SCAN, HISS and r²SCAN", "barrier_on_the_curves_eV": {"HSE06": 0.03, "DD-r²SCAN": 0.0, "HISS": 0.05, "r²SCAN": 0.09}, "Marcus's_barrier_eV": {"HSE06": 0.04, "DD-r²SCAN": 0.01, "HISS": 0.06, "r²SCAN": 0.1}, "absorbed_light_that_frees_the_carrier_eV": {"HSE06": 2.21, "DD-r²SCAN": 2.62, "HISS": 2.5, "r²SCAN": 1.69}, "direct_multiphonon_cross_section_at_300_K_cm²": {"HSE06": 1.4e-16, "DD-r²SCAN": 4.1e-16, "HISS": 1e-16, "r²SCAN": 1.8e-17}, "its_range_among_the_hybrids_in_decades": 0.6, "in_HSE06": {"coupling_eV_per_u½Å": 0.055, "coupling_taken_at": "Sn_Hf–H_i(-2)", "Sommerfeld_factor_at_300_K": 0.009, "coefficient_at_300_K_cm³_per_s": 1.3e-09, "cross_section_cm²": {"150 K": 3.2e-17, "450 K": 2.7e-16}, "its_activation_energy_near_300_K_eV": 0.05}}, "hole_capture": {"reaction": "Sn_Hf–H_i(-2) + h⁺ → Sn_Hf–H_i(-1)", "centre": "attractive", "energy_released_eV": {"HSE06": 4.91, "DD-r²SCAN": 5.48, "HISS": 5.69, "r²SCAN": 4.15}, "barrier_on_the_curves_eV": {"HSE06": "over 2.5", "DD-r²SCAN": "over 2.5", "HISS": "over 2.5"}, "Marcus's_barrier_eV": {"HSE06": "over 2.5", "DD-r²SCAN": "over 2.5", "HISS": "over 2.5", "r²SCAN": 2.11}, "emitted_light_eV": {"HSE06": 3.51, "DD-r²SCAN": 3.96, "HISS": 4.07, "r²SCAN": 2.89}, "its_width_at_0_K_eV": {"HSE06": 0.6, "DD-r²SCAN": 0.61, "HISS": 0.62, "r²SCAN": 0.58}, "doubts_on_the_cross_section": "In HSE06 the capture releases over three times its relaxation energy, where one vibration gives far too little, and other routes usually take over. An attractive centre often captures much faster through its hydrogen-like states.", "direct_multiphonon_cross_section_at_300_K_cm²": {"HSE06": "under 1e-24", "DD-r²SCAN": "under 1e-24", "HISS": "under 1e-24", "r²SCAN": "under 1e-24"}, "in_HSE06": {"coupling_eV_per_u½Å": 0.015, "coupling_taken_at": "Sn_Hf–H_i(-2)", "Sommerfeld_factor_at_300_K": 30.0}}, "agreement_between_methods": {"the_level_lies": {"in the gap's upper half": "HSE06, DD-r²SCAN, HISS and r²SCAN"}, "the_lower_barrier_on_the_curves_is": {"the electron's": "HSE06, DD-r²SCAN, HISS and r²SCAN"}, "the_electron's_capture_is": {"not inverted": "HSE06, DD-r²SCAN, HISS and r²SCAN"}, "the_hole's_capture_is": {"inverted": "HSE06, DD-r²SCAN, HISS and r²SCAN"}, "range_of_λ_among_the_hybrids_as_percent_of_its_mean": 14}, "atoms_in_HSE06": {"orbital_that_takes_the_carrier": "By Löwdin's projections at x = 0.5 and one k-point, which can make like atoms differ, it has 45% on Sn1 (mostly s) and 6% on O3 (mostly p), and 4% on the half of the atoms that is furthest from the defect.", "bonds_and_near_distances_that_change_most_Å_from_-1_to_-2": ["O5–Sn1 2.119 → 2.367", "O3–Sn1 2.102 → 2.323", "Hf3–H1 2.467 → 2.261", "O8–Sn1 2.211 → 2.397", "O3–Hf4 2.297 → 2.159", "Hf2–H1 2.004 → 2.128"], "columns": "atom | place at x = 0, in Å from the defect's middle | move to x = 1, in Å | moments at x = 0 and 1, in μB | Bader charges likewise", "nearest_atoms": ["Sn1 | 0.22 0.06 -1.56 | 0.07 -0.02 0.00 | 0.00 0.41 | 2.62 2.08", "H1 | -0.22 -0.06 1.56 | -0.13 0.01 -0.13 | 0.00 0.00 | -0.53 -0.53", "Hf1 | -0.23 -1.99 1.09 | -0.04 0.00 -0.01 | 0.00 0.01 | 2.70 2.69", "Hf2 | -0.69 0.03 3.51 | -0.03 0.01 0.01 | 0.00 0.00 | 2.70 2.72", "O1 | 1.91 1.15 -1.31 | 0.10 -0.01 0.01 | 0.00 0.06 | -1.35 -1.35", "O2 | 1.34 -1.42 -2.42 | 0.03 -0.09 -0.01 | 0.00 0.06 | -1.34 -1.34", "O3 | -0.48 1.44 -2.98 | -0.06 0.13 -0.12 | 0.00 0.08 | -1.38 -1.39", "O4 | 1.15 -0.83 0.10 | 0.03 -0.03 0.06 | 0.00 0.04 | -1.34 -1.34", "O5 | -1.35 -1.02 -0.63 | -0.14 -0.12 0.11 | 0.00 0.06 | -1.39 -1.39", "O6 | -2.05 -1.09 2.02 | -0.03 0.02 0.08 | 0.00 0.00 | -1.40 -1.40", "O7 | -1.44 1.59 2.24 | 0.01 0.02 0.04 | 0.00 0.00 | -1.40 -1.40", "O8 | -0.88 1.58 -0.39 | -0.10 0.09 0.04 | 0.00 0.05 | -1.39 -1.39", "O9 | 0.41 -1.64 3.05 | 0.01 0.06 -0.04 | 0.00 0.00 | -1.35 -1.36", "O10 | -1.01 -1.05 -3.28 | -0.04 -0.05 -0.07 | 0.00 0.04 | -1.40 -1.40", "Hf3 | -2.44 0.45 0.62 | 0.04 -0.01 0.01 | 0.00 0.01 | 2.76 2.74", "Hf4 | 0.60 3.06 -4.21 | -0.02 -0.01 0.00 | 0.00 0.01 | 2.76 2.76"]}, "curves_in_HSE06": {"columns": "x | Q in u½Å | the cell's energy in eV above its own minimum, of Sn_Hf–H_i(-1) | of Sn_Hf–H_i(-2). Brackets mark a point that the curve leaves out, as one charge's electrons are changing their state there or before it, and a dash one that wasn't obtained.", "points": ["-1.18 | -2.88 | 2.637 | –", "-0.91 | -2.21 | 1.432 | –", "-0.62 | -1.52 | 0.628 | –", "-0.33 | -0.81 | 0.166 | (1.249)", "0.00 | 0.00 | 0.000 | (0.825)", "0.25 | 0.61 | 0.082 | 0.489", "0.50 | 1.22 | 0.308 | 0.222", "0.75 | 1.83 | 0.658 | 0.056", "1.00 | 2.44 | 1.113 | 0.000", "1.40 | 3.40 | 2.020 | 0.138", "1.83 | 4.46 | 3.227 | 0.592", "2.29 | 5.57 | 4.702 | 1.393", "2.77 | 6.75 | 6.488 | 2.599"]}, "host_crystal": {"primitive_cell_Å": ["5.1136 0.0000 -0.0068", "0.0000 5.1816 0.0000", "-0.8647 0.0000 5.2237"], "supercell_matrix": [[-1, 2, -1], [1, 2, 1], [2, -1, -1]], "nearest_image_Å": 12.4, "means_over_directions_in_r²SCAN": {"optical_permittivity": 4.55, "static_permittivity": 17.6, "mean_longitudinal_optical_phonon_meV": 83}, "masses_of_one_band_and_valley_in_HSE06": {"electron": {"density_of_states": 1.6, "harmonic_mean": 1.3}, "hole": {"density_of_states": 3.1, "harmonic_mean": 2.7}}}, "notes_on_the_results": {"notes_with_values_in_HSE06_unless_they_name_another_method": ["This Sn_Hf–H_i(-1) lies 0.10 eV above the lowest that was found at that charge, and so is metastable. The level between the two charges' lowest states is at 5.00 eV from the valence band's edge.", "Sn_Hf–H_i(-2) is never the lowest charge (a negative U), by at least 0.32 eV: -1 and -3 are equal at 4.69 eV from the valence band's edge.", "In the search for starts this pair at -2 lay above its separated parts at every Fermi level, so there it isn't bound, and would last only while they can't move."]}, "run_times": ["HSE06 relaxation and search for lower electronic states in our DFT code, 4 runs (145 atoms): 30 to 41 s each on one H100.", "HSE06 in our DFT code: both charges' relaxations, the points of both curves, and the searches for lower electronic states (145 atoms): 199 s on one H100.", "HSE06 relaxation of the perfect supercell, and band edges in the primitive cell, in our DFT code (144 atoms): 19 s on one H200.", "HSE06 electron–phonon couplings with the band edges in our DFT code (145 atoms): 161 s on one H100.", "DD-r²SCAN in our DFT code: both charges' relaxations, the points of both curves, and the searches for lower electronic states (145 atoms): 252 s on one H100.", "DD-r²SCAN relaxation of the perfect supercell, and band edges in the primitive cell, in our DFT code (144 atoms): 17 s on one H200.", "HISS in our DFT code: both charges' relaxations, the points of both curves, and the searches for lower electronic states (145 atoms): 392 s on one H100.", "HISS relaxation of the perfect supercell, and band edges in the primitive cell, in our DFT code (144 atoms): 49 s on one H200.", "r²SCAN in our DFT code: both charges' relaxations, the points of both curves, and the searches for lower electronic states (145 atoms): 1,267 s on 32 vCPUs (AMD EPYC 9755).", "r²SCAN relaxation of the perfect supercell, and band edges in the primitive cell, in our DFT code (144 atoms): 20 s on 32 vCPUs (AMD EPYC)."]}